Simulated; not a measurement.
{"formula": "BaCu3InS4", "space_group": "Ama2", "property": "surface energy and band edges", "of": {"face": "(1 1 1)", "terminations": ["half a plane of Cu, with S at 0.67 Å beneath it as cut", "half a plane of Cu, with Cu at 0.36 Å and 2 S at 0.88 Å beneath it as cut"]}, "method": {"name": "r²SCAN on a slab", "program": "dft"}, "notes": ["The cut leaves half of one plane on each side, and a face that ends in a whole plane can have very different values.", "The slab's two sides differ, so its energy and stress are their means, and any pair of numbers is in the order of the terminations.", "The slab is bare and stoichiometric. A learned potential (PET-OMat) chose its cut.", "The remaining notes are on the crystal's structure and ground state.", "r²SCAN puts Cu's and Ag's filled d levels too high, so such a compound's gap is typically 0.6 to 1.1 eV too narrow, and can close."], "caution": "Some of these results are doubtful; see the notes after them.", "values": {"mean_surface_energy_J_per_m2": null, "ionisation_energy_eV": null, "electron_affinity_eV": null}, "structure": {"cell": {"a": 10.557, "b": 10.763, "c": 6.684}, "sites": [["Ba", "4a", 0, 0, 0], ["Cu", "4b", 0.25, 0.1126, 0.2976], ["Cu", "8c", 0.1234, 0.2136, 0.5879], ["In", "4b", 0.25, 0.3653, 0.0888], ["S", "4b", 0.25, 0.0754, 0.7508], ["S", "4b", 0.25, 0.4056, 0.7296], ["S", "8c", 0.0738, 0.248, 0.2547]], "relaxed_in": "r²SCAN", "starting_structure": "a calculated one from the Open Quantum Materials Database", "slab": {"atoms": 144, "thickness_A": 20.0, "surface_cell": {"a": 6.33, "b": 23.99, "gamma": 91.7}}}, "ground_state": {"method": "r²SCAN", "program": "dft", "energy_above_hull_meV_per_atom": 12, "magnetic_order": "none"}, "notes_on_the_results": {"notes": ["As cut, the slab has an electric field inside, from a polar cut or from charge that passes between its sides, and it wasn't relaxed. Another termination of this face needn't have one. Such a field tilts a slab's levels, and makes its energy depend on its thickness. So its figures are unreliable, and none is given as a value.", "The cut breaks 7.9 Cu–S (2.28 to 2.64 Å), 5.3 Ba–S (3.22 to 3.26 Å) and 1.3 In–S (2.44 Å) bonds per nm², besides 1.3 Cu–Cu (2.60 to 2.67 Å) contacts, for the two new faces together."], "on_the_method": {"known_error": "None applies, since it gives no value."}}, "run_times": {"this_property": ["The learned potential PET-OMat, first guess at the structure, which DFT may not use (18 atoms): 6 s on 4 vCPUs (AMD EPYC).", "The learned potential PET-OMat, screening and relaxations of candidate slabs, 3 runs (at most 128 atoms): from 51 s (1 face) to 5.7 min (13 faces) on 16 vCPUs (Intel Xeon), summing to 8.8 min.", "r²SCAN relaxation in a fixed cell, 7 runs (cell with vacuum): from 38 s (54 atoms, 6 k-points, 6 steps) to 5.2 min (72 atoms, 18 k-points, 8 steps) on 16 vCPUs (Intel Xeon), summing to 15 min.", "r²SCAN single point, 12 runs: from 33 s (54 atoms, 6 k-points, cell with vacuum) to 11 min (144 atoms, 27 k-points, cell with vacuum) on 16 vCPUs (Intel Xeon), summing to 45 min.", "r²SCAN single point, 7 runs: from 37 s (18 atoms, 40 k-points) to 62 s (36 atoms, 20 k-points) on 4 vCPUs (Intel Xeon), summing to 5.7 min.", "r²SCAN single point with band energies, 2 runs (6 k-points, bands at 14 k-points, cell with vacuum): 1.9 min (72 atoms) and 3.1 min (90 atoms) on 16 vCPUs (Intel Xeon).", "r²SCAN single point with band energies, 2 runs (18 atoms, bands at 1 k-point): 17 s (18 k-points) and 31 s (63 k-points) on 4 vCPUs (Intel Xeon).", "HSE06 single point with band energies (18 atoms, 63 k-points, bands at 1 k-point): 1.7 min on 16 vCPUs (AMD EPYC).", "HSE06 single point, 3 runs (cell with vacuum): from 64 s (36 atoms, 4 k-points) to 21 min (54 atoms, 8 k-points) on 16 vCPUs (Intel Xeon), summing to 23 min.", "Together these used 27 vCPU-hours.", "These runs were for 4 cuts of its faces together."]}}